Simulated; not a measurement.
{"formula": "La2Ni3ZnSn4", "space_group": "P-4m2", "property": "orbital make-up of the electronic states", "method": {"name": "r²SCAN, with Löwdin's projections of the states", "program": "our DFT code", "known_error": "In our tests on 61 crystals, our DFT code and VASP agreed within 0.05 eV on a centre and 1 point on a share nine times in ten, but another choice of orbitals often changes a share by 10 to 60% of itself, and typically moves a centre by 0.1 eV, or by 0.3 for an early metal's d and 0.7 for a metal's p."}, "notes": ["Our DFT code projects the states on free atoms' orbitals, made orthogonal by Löwdin's method, and our own script averages over energy, so counts and shares are approximate.", "A shell's centre is the mean energy of the middle 80% of its filled states, over all its element's atoms, and its marks are the means around their 10% and 90% points. Its count includes its share of the bonds, so a formally empty shell has one too.", "In our tests against measurement (in arXiv:1505.05245 and arXiv:2007.11150), r²SCAN put the d states of Zn and Cd 1.6 to 3.2 eV too high.", "Energies are from the Fermi level, and states are counted down to −12 eV, or −17 for La 5d, Zn 3d, Sn 5s and Sn 5p. A shell may have gaps between its marks, so its centre is a mean and needn't be a level. Weight in a distant band can pull a mark far out, and the centre too.", "Densities of states are of both spins, and are converged to about 5%, except beside narrow peaks and in dips. Those at the Fermi level are averaged over about 0.1 eV, so beside a steep edge they take in its tail.", "The rest of the states lies in shells that aren't named, such as most elements' outer s, or in no orbital, as between the atoms. Most metals' empty p shells aren't projected on, so their neighbours' counts and shares take in part of that weight.", "The d shell of La is wide enough to take in part of the neighbours' states, so its weight in the filled states and at the Fermi level can be too high.", "The f shell of La is empty in the free atom, so its count is mixed in from other states, and its weight in the filled states and at the Fermi level depends much on the projection.", "These states are calculated without spin–orbit coupling, which would split Sn 5p."], "values": {"filled_shells": {"La 5d": {"electrons_per_atom": 2.3, "centre_eV": -2.38, "lower_mark_eV": -7.1, "upper_mark_eV": -0.4}, "La 4f": {"electrons_per_atom": 0.2, "centre_eV": -1.54, "lower_mark_eV": -4.5, "upper_mark_eV": -0.2}, "Ni 3d": {"electrons_per_atom": 8.9, "centre_eV": -1.71, "lower_mark_eV": -2.8, "upper_mark_eV": -0.8}, "Zn 3d": {"electrons_per_atom": 9.9, "centre_eV": -7.73, "lower_mark_eV": -8.2, "upper_mark_eV": -7.3}, "Sn 5s": {"electrons_per_atom": 1.4, "centre_eV": -7.75, "lower_mark_eV": -9.7, "upper_mark_eV": -3.6}, "Sn 5p": {"electrons_per_atom": 3.0, "centre_eV": -2.9, "lower_mark_eV": -6.1, "upper_mark_eV": -0.8}}, "states_at_the_fermi_level_per_eV_per_atom": 0.46, "mean_states_per_eV_per_atom_in_ranges_from_the_fermi_level": {"−1.5 to 0 eV": 0.99, "−0.3 to 0 eV": 0.47, "0 to 0.3 eV": 0.45, "0 to 1.5 eV": 0.36}, "shares_at_the_fermi_level_percent": {"Ni 3d": 33, "La 5d": 27, "Sn 5p": 26, "La 4f": 4, "Sn 5s": 3, "the rest": 8}, "states_at_the_fermi_level_per_eV_per_atom_of_its_element": {"La 5d": 0.61, "La 4f": 0.093, "Ni 3d": 0.5, "Zn 3d": 0.01, "Sn 5s": 0.032, "Sn 5p": 0.29}}, "structure": {"cell": {"a": 4.457, "c": 10.495}, "sites": [["La", "2g", 0, 0.5, 0.248], ["Ni", "1a", 0, 0, 0], ["Ni", "2g", 0, 0.5, 0.6226], ["Zn", "1b", 0.5, 0.5, 0], ["Sn", "1c", 0.5, 0.5, 0.5], ["Sn", "1d", 0, 0, 0.5], ["Sn", "2g", 0, 0.5, 0.8635]], "relaxed_in": "r²SCAN", "starting_structure": "a calculated one from the Alexandria database"}, "ground_state": {"method": "r²SCAN", "program": "our DFT code", "energy_above_hull_meV_per_atom": 34, "magnetic_order": "none"}, "notes_on_the_results": {"notes": ["Within 1.5 eV of the Fermi level the density of states, per eV and atom and averaged over about 0.1 eV, is highest (1.69) at the lower end of that range. Within 1.5 eV of the Fermi level it is lowest (0.24) at +1.00 eV."]}, "run_times": {"this_property": ["Our DFT code, r²SCAN single point with density of states (10 atoms, 256 k-points, 1,575-point k-mesh for the density of states): 31 s on 16 vCPUs (AMD EPYC)."]}}